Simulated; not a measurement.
{"material": "amorphous SiO₂/largely crystalline HfO₂ with an oxide layer of 75% Nb and 25% Mo", "family": "dipole layers between amorphous silica and largely crystalline hafnia", "design": {"dopant": "Mo", "codopant": "Nb", "share": 75}, "added_cations_1e14_per_cm2": {"Mo": 1.81, "Nb": 5.44}, "method": "Learned potentials made this structure. NEP89 quenched the two films, and PET-MAD relaxed them, and then, with every mass set to 25 u, melted the middle of the stack at 5000 K, held it at 3200 K for 4.5 ps, cooled it to 1400 K in 9 ps and then to 100 K, and relaxed it. r²SCAN at 500 eV (PAW, Γ point, dipole correction) then relaxed it for up to 12 steps, towards 0.12 eV/Å. Atoms tagged 0 stayed where the potentials put them, and those tagged 2 moved as one body. The undoped stacks' and crystalline oxides' values were calculated beforehand in the DFT code, with the same PAW files. A threshold shift is the vacuum step of a blank, which is the same stack with a layer of HfO₂, less this stack's.", "check_against_measurements": "This method missed its check: for six elements, differences between mean shifts were 0.32 V off, where 0.25 was allowed and predicting no change gives 0.44. That supports a large change's direction, and not its size. The other quantities are unchecked. No measured shift was compared for Mo. No measured shift was compared for Nb.", "limits": "There is no silicon channel, gate metal or fixed charge, and the layer was put at the interface by hand. The potentials have no explicit long-range electrostatics. PET-MAD's energies favour large dipoles more than r²SCAN's do, so it probably exaggerates differences between layers. The slab's free faces can set its gap. The melt's height is fixed by an assumed volume for each oxide, which the added thickness mostly repeats.", "note": "This is one small glass. Its step scatters from glass to glass by 0.6 to 1.2 V, depending on the layer, so only the mean of many is a prediction. A state's shares are as the DFT code divides it among the atoms, and another division would give other shares.", "zero_of_the_shifts": "The blank only adds HfO₂ to HfO₂, which should shift nothing, yet its vacuum step lies 0.26 ± 0.05 V from that of the stack with no layer, for an unknown cause. So the zero of these shifts is unsure by about that much, and those from the blank were mostly more negative than the measured ones. This layer's mean shift is negative from the blank and positive from the stack with no layer, so the calculation doesn't show which way it moves a threshold.", "threshold_shift_of_all_cells_V": {"mean": -0.178, "standard_error": 0.065, "cells": 124, "mean_from_the_stack_with_no_layer": 0.084}, "r2SCAN": {"vacuum_step_hafnia_less_silica_eV": -1.046, "slab_gap_eV": 2.688, "highest_filled_state_shares": {"O": 0.95, "Si": 0.0, "Hf": 0.04, "Nb": 0.01, "Mo": 0.0}, "lowest_empty_state_shares": {"O": 0.39, "Si": 0.01, "Hf": 0.02, "Nb": 0.08, "Mo": 0.5}, "threshold_shift_V": -0.957, "largest_force_left_eV_per_angstrom": 0.086, "dopants": {"Mo": {"effective_coordination_number": 4.04, "oxygen_bond_angstrom": 1.779, "share_of_its_oxygens_on_Si": 0.22, "share_of_its_oxygens_on_Hf": 0.33}, "Nb": {"effective_coordination_number": 5.08, "oxygen_bond_angstrom": 1.942, "share_of_its_oxygens_on_Si": 0.38, "share_of_its_oxygens_on_Hf": 0.48}}, "Si_O_Si_bridges": 41, "oxygens_on_one_Si": 15, "O_O_bonds": 0}, "structure_from_the_learned_potentials": {"cell_angstrom": [10.5, 10.5, 31.0], "elements": "O O Si O Si Si Si O O O O Si O O O O O O O Si O Si O Si O Si Si O O Si O Si O O O O O Si O O Si O Si Si O O Si O O O O Si Si O O O Si O Si O O O O O O O O Si O Si Si O Hf O O Hf O Hf O O Hf O Hf O O O O O Hf Hf O O Hf O O O O Hf O O Hf O O O O O O O Hf Hf O O O O Hf O Hf O Hf Hf O O Hf Hf Hf O O Hf O O Hf O Hf O O O O Hf O Hf O O O O Nb O O O O O O Nb O Mo O Nb O O O O O Nb O Mo O Nb O O O O Nb O O", "tags": "01110001101101101001010101101101101111000100010111111011000110001001110122111111122221211221121121211211112212212122222112221121222221112211212111111111111111111111111111111", "positions_angstrom": [[1.367, 3.552, 9.423], [0.896, 5.399, 11.296], [6.993, 4.699, 9.894], [6.172, 7.874, 16.286], [2.68, 0.043, 7.628], [1.785, 3.06, 7.927], [7.221, 2.867, 6.312], [6.353, 8.827, 11.615], [8.894, 9.241, 11.365], [1.906, 1.447, 7.86], [7.333, 0.887, 11.439], [4.986, 8.227, 12.273], [5.672, 4.278, 9.015], [0.488, 0.123, 12.068], [8.216, 10.299, 17.679], [3.459, 10.0, 8.974], [4.634, 3.971, 12.525], [0.466, 3.497, 7.002], [2.461, 7.602, 8.953], [3.29, 3.281, 13.101], [6.526, 1.433, 5.91], [2.343, 1.393, 14.795], [8.234, 2.994, 7.664], [7.449, 9.834, 10.979], [9.153, 5.465, 6.934], [4.703, 5.318, 11.617], [7.923, 2.355, 11.812], [6.089, 9.77, 7.144], [7.694, 3.417, 10.608], [6.437, 8.488, 14.801], [8.081, 5.749, 9.252], [10.5, 9.324, 11.245], [2.266, 3.181, 11.842], [5.876, 3.805, 6.524], [3.574, 1.846, 13.814], [0.642, 7.998, 11.853], [4.619, 6.655, 12.515], [1.986, 4.334, 10.728], [10.291, 7.312, 8.247], [7.688, 7.738, 7.722], [4.943, 3.433, 7.835], [1.011, 1.834, 13.989], [8.811, 6.591, 8.055], [9.366, 3.856, 6.782], [3.839, 0.305, 6.48], [3.846, 8.598, 11.139], [5.399, 0.698, 6.877], [3.421, 5.155, 10.584], [9.572, 6.254, 12.992], [8.237, 4.914, 14.72], [2.462, 1.931, 16.296], [0.562, 6.522, 12.419], [8.668, 6.442, 14.306], [5.242, 8.067, 8.934], [6.2, 5.509, 11.047], [2.626, 4.188, 14.273], [3.756, 8.474, 9.506], [8.5, 3.417, 5.392], [6.584, 8.789, 8.312], [4.973, 1.439, 18.162], [10.198, 9.565, 16.022], [1.533, 9.385, 7.331], [3.312, 3.668, 7.625], [7.314, 9.8, 9.361], [5.395, 4.524, 15.066], [0.505, 9.265, 9.724], [5.182, 1.82, 8.067], [10.317, 1.211, 13.083], [7.146, 2.847, 13.182], [5.074, 5.074, 16.702], [1.046, 8.33, 8.51], [9.517, 2.299, 12.151], [8.361, 9.556, 24.074], [4.863, 0.492, 25.601], [4.898, 4.072, 21.965], [1.316, 10.431, 20.27], [1.27, 9.223, 21.986], [3.084, 2.497, 18.079], [8.286, 9.334, 21.967], [5.217, 9.35, 21.73], [10.023, 2.753, 21.506], [10.108, 5.424, 23.792], [1.356, 4.305, 24.078], [3.111, 0.168, 23.789], [3.109, 5.416, 23.783], [1.796, 7.73, 16.233], [10.111, 0.173, 23.781], [0.763, 5.23, 16.18], [1.459, 5.046, 20.016], [6.61, 6.892, 25.174], [1.358, 0.49, 25.602], [1.64, 10.029, 17.994], [4.743, 0.028, 20.061], [1.356, 2.932, 25.552], [1.072, 6.728, 21.277], [10.361, 1.309, 19.492], [4.855, 2.934, 25.556], [10.082, 2.831, 18.16], [3.108, 2.89, 23.596], [8.311, 6.838, 21.687], [6.692, 2.529, 21.508], [8.357, 5.744, 25.608], [4.395, 3.807, 17.481], [1.446, 4.069, 21.875], [3.256, 3.822, 19.944], [1.301, 1.471, 21.654], [10.109, 8.147, 23.595], [6.609, 8.145, 23.591], [9.955, 7.975, 21.546], [10.11, 6.894, 25.18], [4.86, 5.742, 25.597], [3.149, 6.319, 19.967], [10.111, 2.897, 23.594], [10.134, 4.028, 19.979], [3.11, 6.889, 25.17], [3.11, 8.141, 23.587], [10.111, 1.64, 25.176], [6.611, 0.173, 23.784], [6.61, 1.638, 25.179], [3.077, 2.571, 21.537], [8.279, 3.84, 22.008], [8.361, 0.49, 25.602], [1.36, 9.555, 24.073], [3.11, 1.639, 25.18], [2.96, 7.727, 21.469], [4.861, 6.825, 21.797], [8.359, 8.186, 25.547], [4.886, 5.344, 20.342], [4.859, 8.184, 25.545], [8.362, 2.932, 25.549], [4.859, 4.301, 24.077], [6.61, 5.42, 23.786], [8.36, 4.307, 24.079], [6.401, 6.685, 19.957], [8.525, 1.435, 21.389], [2.96, 1.227, 19.736], [1.362, 8.184, 25.546], [4.861, 9.555, 24.073], [4.769, 1.512, 21.617], [8.443, 0.112, 19.749], [1.362, 5.743, 25.603], [3.026, 9.242, 20.218], [6.605, 2.894, 23.598], [7.134, 1.992, 15.998], [6.963, 3.576, 14.912], [9.229, 0.62, 14.097], [0.448, 6.425, 18.567], [2.323, 10.252, 15.014], [1.433, 3.642, 18.269], [10.098, 9.281, 19.995], [1.65, 6.587, 13.611], [2.175, 5.757, 15.224], [7.206, 9.864, 15.06], [9.713, 6.215, 17.32], [7.282, 8.845, 19.778], [6.398, 2.702, 18.138], [5.118, 8.719, 13.837], [6.669, 4.268, 16.991], [9.128, 4.596, 17.493], [8.127, 2.259, 18.616], [5.098, 9.077, 18.558], [8.539, 0.466, 15.952], [6.162, 3.664, 19.775], [1.389, 9.409, 16.377], [9.826, 1.793, 16.496], [6.747, 7.911, 21.477], [7.398, 7.389, 14.03], [6.57, 0.926, 20.052], [5.341, 6.1, 18.002], [8.356, 7.168, 17.941], [6.333, 7.792, 18.219], [9.512, 6.986, 15.584], [3.794, 5.971, 16.114]]}, "structure_after_r2SCAN": {"cell_angstrom": [10.5, 10.5, 31.0], "elements": "O O Si O Si Si Si O O O O Si O O O O O O O Si O Si O Si O Si Si O O Si O Si O O O O O Si O O Si O Si Si O O Si O O O O Si Si O O O Si O Si O O O O O O O O Si O Si Si O Hf O O Hf O Hf O O Hf O Hf O O O O O Hf Hf O O Hf O O O O Hf O O Hf O O O O O O O Hf Hf O O O O Hf O Hf O Hf Hf O O Hf Hf Hf O O Hf O O Hf O Hf O O O O Hf O Hf O O O O Nb O O O O O O Nb O Mo O Nb O O O O O Nb O Mo O Nb O O O O Nb O O", "tags": "01110001101101101001010101101101101111000100010111111011000110001001110122111111122221211221121121211211112212212122222112221121222221112211212111111111111111111111111111111", "positions_angstrom": [[1.367, 3.552, 9.423], [0.884, 5.368, 11.264], [7.001, 4.679, 9.896], [6.092, 7.566, 16.244], [2.68, 0.043, 7.628], [1.785, 3.06, 7.927], [7.221, 2.867, 6.312], [6.329, 8.78, 11.621], [8.863, 9.157, 11.336], [1.906, 1.447, 7.86], [7.314, 0.833, 11.428], [4.962, 8.155, 12.266], [5.672, 4.278, 9.015], [0.42, 0.068, 12.069], [8.154, 10.082, 17.651], [3.459, 10.0, 8.974], [4.59, 3.88, 12.508], [0.466, 3.497, 7.002], [2.461, 7.602, 8.953], [3.247, 3.174, 13.078], [6.526, 1.433, 5.91], [2.272, 1.233, 14.728], [8.234, 2.994, 7.664], [7.427, 9.782, 10.981], [9.153, 5.465, 6.934], [4.69, 5.234, 11.612], [7.884, 2.307, 11.79], [6.089, 9.77, 7.144], [7.69, 3.374, 10.58], [6.383, 8.24, 14.795], [8.081, 5.749, 9.252], [10.466, 9.268, 11.236], [2.217, 3.121, 11.826], [5.876, 3.805, 6.524], [3.498, 1.713, 13.751], [0.606, 7.946, 11.853], [4.577, 6.585, 12.477], [1.977, 4.298, 10.734], [10.291, 7.312, 8.247], [7.688, 7.738, 7.722], [4.943, 3.433, 7.835], [0.927, 1.742, 13.99], [8.811, 6.591, 8.055], [9.366, 3.856, 6.782], [3.839, 0.305, 6.48], [3.834, 8.571, 11.136], [5.399, 0.698, 6.877], [3.421, 5.083, 10.566], [9.547, 6.153, 12.962], [8.232, 4.726, 14.678], [2.424, 1.707, 16.241], [0.534, 6.46, 12.404], [8.627, 6.269, 14.274], [5.242, 8.067, 8.934], [6.202, 5.44, 11.075], [2.59, 4.058, 14.264], [3.756, 8.474, 9.506], [8.5, 3.417, 5.392], [6.584, 8.789, 8.312], [4.91, 1.206, 18.107], [10.112, 9.382, 15.912], [1.533, 9.385, 7.331], [3.312, 3.668, 7.625], [7.314, 9.8, 9.361], [5.372, 4.439, 15.009], [0.505, 9.265, 9.724], [5.182, 1.82, 8.067], [10.228, 1.138, 13.083], [7.061, 2.767, 13.139], [4.988, 4.873, 16.662], [1.046, 8.33, 8.51], [9.467, 2.258, 12.162], [8.259, 9.268, 24.012], [4.761, 0.204, 25.539], [4.778, 3.793, 21.903], [1.219, 10.179, 20.216], [1.181, 8.943, 21.919], [3.022, 2.259, 18.034], [8.19, 9.053, 21.898], [5.071, 9.053, 21.677], [9.928, 2.48, 21.446], [10.007, 5.136, 23.73], [1.255, 4.017, 24.016], [3.009, -0.12, 23.727], [3.008, 5.128, 23.721], [1.71, 7.563, 16.183], [10.009, -0.114, 23.719], [0.678, 5.05, 16.143], [1.373, 4.788, 19.963], [6.509, 6.604, 25.112], [1.257, 0.202, 25.54], [1.525, 9.866, 17.9], [4.643, -0.247, 20.028], [1.254, 2.644, 25.49], [0.986, 6.455, 21.227], [10.252, 1.067, 19.48], [4.754, 2.646, 25.494], [9.986, 2.59, 18.142], [3.007, 2.602, 23.534], [8.23, 6.559, 21.674], [6.602, 2.24, 21.445], [8.256, 5.456, 25.546], [4.323, 3.544, 17.348], [1.365, 3.795, 21.804], [3.186, 3.564, 19.857], [1.22, 1.195, 21.61], [10.008, 7.859, 23.533], [6.508, 7.857, 23.529], [9.881, 7.695, 21.492], [10.009, 6.606, 25.118], [4.758, 5.455, 25.535], [3.061, 6.058, 19.928], [10.009, 2.61, 23.532], [10.041, 3.783, 19.937], [3.009, 6.601, 25.109], [3.008, 7.854, 23.525], [10.01, 1.352, 25.114], [6.51, -0.115, 23.722], [6.509, 1.35, 25.117], [2.992, 2.311, 21.473], [8.175, 3.558, 21.938], [8.26, 0.203, 25.54], [1.258, 9.268, 24.011], [3.009, 1.351, 25.118], [2.888, 7.475, 21.404], [4.792, 6.544, 21.74], [8.258, 7.898, 25.486], [4.799, 5.076, 20.285], [4.758, 7.896, 25.483], [8.26, 2.644, 25.488], [4.758, 4.013, 24.015], [6.509, 5.132, 23.724], [8.259, 4.02, 24.018], [6.368, 6.37, 19.914], [8.431, 1.159, 21.349], [2.874, 0.969, 19.679], [1.26, 7.896, 25.484], [4.76, 9.267, 24.011], [4.671, 1.234, 21.566], [8.35, -0.171, 19.728], [1.26, 5.455, 25.541], [2.915, 8.975, 20.129], [6.503, 2.606, 23.537], [7.074, 1.819, 15.958], [6.913, 3.439, 14.89], [9.112, 0.536, 14.06], [0.359, 6.178, 18.54], [2.214, 10.085, 14.892], [1.341, 3.36, 18.217], [10.014, 9.012, 19.941], [1.623, 6.478, 13.593], [2.092, 5.614, 15.21], [7.196, 9.59, 15.074], [9.639, 5.97, 17.277], [7.201, 8.544, 19.737], [6.315, 2.476, 18.048], [5.083, 8.588, 13.844], [6.593, 4.086, 16.954], [9.057, 4.345, 17.43], [8.018, 2.02, 18.592], [5.034, 8.804, 18.515], [8.462, 0.274, 15.931], [6.053, 3.381, 19.718], [1.303, 9.247, 16.28], [9.786, 1.558, 16.475], [6.671, 7.608, 21.433], [7.317, 7.157, 13.976], [6.48, 0.61, 20.029], [5.208, 5.841, 18.01], [8.263, 6.904, 17.899], [6.256, 7.504, 18.195], [9.434, 6.821, 15.564], [3.694, 5.781, 16.122]]}, "run_times": ["melt and quench of 2 cells with the learned potential PET-MAD, 64 runs (173 atoms): 2,499 to 8,274 s each on 4 vCPUs (AMD EPYC, Intel Xeon).", "r²SCAN relaxation, 127 runs (173 atoms): 129 to 1,338 s each on 16 vCPUs (AMD EPYC, Intel Xeon).", "HSE06 single point, 4 runs (173 atoms): 445 to 1,099 s each on 16 vCPUs (AMD EPYC, Intel Xeon)."]}